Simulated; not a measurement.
{"formula": "LaMn5Ge3", "space_group": "Cmcm", "property": "orbital make-up of the electronic states", "method": {"name": "r²SCAN, with Löwdin's projections of the states", "program": "our DFT code", "known_error": "In our tests on 61 crystals, our DFT code and VASP agreed within 0.05 eV on a centre and 1 point on a share nine times in ten, but another choice of orbitals often changes a share by 10 to 60% of itself, and typically moves a centre by 0.1 eV, or by 0.3 for an early metal's d and 0.7 for a metal's p."}, "notes": ["Our DFT code projects the states on free atoms' orbitals, made orthogonal by Löwdin's method, and our own script averages over energy, so counts and shares are approximate.", "A shell's centre is the mean energy of the middle 80% of its filled states, over all its element's atoms, and its marks are the means around their 10% and 90% points. Its count includes its share of the bonds, so a formally empty shell has one too.", "Energies are from the Fermi level, and states are counted down to −12 eV, or −17 for La 5d, Ge 4s and Ge 4p. A shell may have gaps between its marks, so its centre is a mean and needn't be a level. Weight in a distant band can pull a mark far out, and the centre too.", "Densities of states are of both spins, and are converged to about 5%, except beside narrow peaks and in dips. Those at the Fermi level are averaged over about 0.1 eV, so beside a steep edge they take in its tail.", "The rest of the states lies in shells that aren't named, such as most elements' outer s, or in no orbital, as between the atoms. Most metals' empty p shells aren't projected on, so their neighbours' counts and shares take in part of that weight.", "The d shell of La is wide enough to take in part of the neighbours' states, so its weight in the filled states and at the Fermi level can be too high.", "The f shell of La is empty in the free atom, so its count is mixed in from other states, and its weight in the filled states and at the Fermi level depends much on the projection.", "The remaining notes are on the crystal's structure and ground state.", "A non-collinear magnetic order, of which none was calculated, may be lower.", "r²SCAN can give a metal moments that are too large, or that the real one lacks, and can choose the wrong order.", "r²SCAN's large moments on Mn made several metals' volumes over 5% too large in our tests."], "structure": {"cell": {"a": 4.049, "b": 13.183, "c": 12.123}, "sites": [["La", "4c", 0, 0.1704, 0.25], ["Mn", "4a", 0, 0, 0], ["Mn", "8f", 0, 0.1929, 0.5519], ["Mn", "8f", 0, 0.4409, 0.1433], ["Ge", "4c", 0, 0.8715, 0.25], ["Ge", "8f", 0, 0.3807, 0.5583]], "relaxed_in": "r²SCAN", "starting_structure": "a calculated one from the Alexandria database"}, "values": {"filled_shells": {"La 5d": {"electrons_per_atom": 2.1, "centre_eV": -2.83, "lower_mark_eV": -7.7, "upper_mark_eV": -0.7}, "La 4f": {"electrons_per_atom": 0.2, "centre_eV": -1.7, "lower_mark_eV": -4.8, "upper_mark_eV": -0.4}, "Mn 3d": {"electrons_per_atom": 5.6, "centre_eV": -3.16, "lower_mark_eV": -4.5, "upper_mark_eV": -1.1}, "Ge 4s": {"electrons_per_atom": 1.5, "centre_eV": -9.25, "lower_mark_eV": -10.4, "upper_mark_eV": -5.1}, "Ge 4p": {"electrons_per_atom": 3.5, "centre_eV": -3.17, "lower_mark_eV": -5.4, "upper_mark_eV": -1.0}}, "states_at_the_fermi_level_per_eV_per_atom": 0.56, "mean_states_per_eV_per_atom_in_ranges_from_the_fermi_level": {"−1.5 to 0 eV": 0.53, "−0.3 to 0 eV": 0.47, "0 to 0.3 eV": 0.66, "0 to 1.5 eV": 0.9}, "shares_at_the_fermi_level_percent": {"Mn 3d": 67, "La 5d": 12, "Ge 4p": 9, "La 4f": 1, "Ge 4s": 1, "the rest": 10}, "states_at_the_fermi_level_per_eV_per_atom_of_its_element": {"La 5d": 0.61, "La 4f": 0.074, "Mn 3d": 0.67, "Ge 4s": 0.01, "Ge 4p": 0.15}}, "ground_state": {"method": "r²SCAN", "program": "our DFT code", "energy_above_hull_meV_per_atom": 39, "magnetic_order": "antiferromagnetic"}, "notes_on_the_results": {"notes": ["Within 1.5 eV of the Fermi level the density of states, per eV and atom and averaged over about 0.1 eV, is highest (1.54) at the upper end of that range. Within 1.5 eV of the Fermi level it is lowest (0.35) at −0.80 eV."]}, "run_times": {"this_property": ["Our DFT code, r²SCAN single point with density of states (36 atoms, 81 k-points, 480-point k-mesh for the density of states, spin-polarised): 3.1 min on 16 vCPUs (AMD EPYC)."]}}